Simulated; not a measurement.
{"formula": "WMoS4", "space_group": "P-6m2", "property": "point defect", "of": {"defect": "interstitial H"}, "method": {"name": "DD-RSH-CAM supercell at one k-point, with the atoms held where r²SCAN+rVV10 left them after a search in PBEsol, and corrected for its size", "program": "VASP 6.6.1, with our DFT code for the band gap and the permittivities, and pydefect 0.10.1 for the correction", "known_error": "This sort of defect wasn't checked systematically, but donors' levels deeper than 0.1 eV were 0.4 eV from measured ones on average, and anion vacancies' 0.2 eV."}, "notes": ["Charges from +1 to −1 were calculated, in a supercell of 54 atoms whose images lie 9.5 Å apart. There, at one mean-value k-point, away from Γ, VASP relaxed twelve defect structures with PBEsol, and then, with r²SCAN+rVV10, the best at each charge that the defect held. A relaxation stops, often at its first step in the second functional, once it is predicted to gain under 4 meV more in the first or 8 meV in the second, and that gain is counted. One that runs out of steps may have up to 50 meV left. The size correction (after Kumagai and Oba) uses a static permittivity of 5.6 to 14.1 by axis.", "Only its likeliest places were calculated, so a lower one may have been missed. Only the nearest neighbours are listed, so longer bonds may be left out."], "caution": "The crystal's structure or ground state is in some doubt; see the notes after the results.", "structure": {"cell": {"a": 3.171, "c": 12.464}, "sites": [["W", "1a", 0, 0, 0], ["Mo", "1d", "1/3", "2/3", 0.5], ["S", "2g", 0, 0, 0.3751], ["S", "2h", "1/3", "2/3", 0.1253]], "relaxed_in": "r²SCAN+rVV10", "starting_structure": "a calculated one from the Alexandria database"}, "values": {"host_band_gap_eV": 1.42, "stable_charges": [1, 0, -1], "transition_levels": [{"charges": "+1/0", "above_valence_band_eV": 1.0, "below_conduction_band_eV": 0.42}, {"charges": "0/-1", "above_valence_band_eV": 1.26, "below_conduction_band_eV": 0.17}]}, "ground_state": {"method": "r²SCAN+rVV10", "program": "our DFT code", "energy_above_hull_meV_per_atom": 0, "magnetic_order": "none"}, "notes_on_the_results": {"notes": ["VASP then ran DD-RSH-CAM on three of the defect's structures and on the perfect cell, with the atoms held. Those are the states that were stable in r²SCAN or might become so, and the hybrid hasn't tested any other charge. The valence-band top is the perfect cell's highest level, moved by r²SCAN's step from its k-point to the true top, and the gap of 1.4 eV is DD-RSH-CAM's by our DFT code. These values leave out spin–orbit coupling, which narrows the ground state's gap by 0.02 eV. DD-RSH-CAM's share of exact exchange falls from 100% at short range to 9% at long range, which is the inverse of the crystal's electronic permittivity, and is half way between at 0.3 Å. Where a band edge is made of d levels whose shell isn't full, DD-RSH-CAM's gap can be far too wide: by 1 to 3 eV in the monoxides from MnO to NiO (Liu et al., 2020, J. Phys.: Condens. Matter 32, 015502). In our tests it is 0.7 eV too wide in TiO₂, whose shell is empty, and in LiCoO₂, whose cobalt has no moment, it is 6.5 eV where HSE06 gives 4.2.", "As the Fermi level rises through the gap, the defect's charge goes from +1 to 0, then −1. (+1/0) lies 1.00 eV above the valence-band top and 0.42 eV below the conduction-band bottom. (0/−1) lies 1.26 eV above the valence-band top and 0.17 eV below the conduction-band bottom.", "Counting from the valence-band top, the study from r²SCAN+rVV10's energies, in HSE06's gap of 1.4 eV, has (+1/0) at 0.90 eV. That puts (+1/0) 0.47 eV below HSE06's conduction-band bottom.", "At a charge of +1, it has 1 S at 1.38 Å. At a charge of 0, with one unpaired electron and 72% of the atoms' spin on one Mo, it has 1 S at 1.39 Å. At a charge of −1, it has 1 S at 1.43 Å.", "The remaining notes are on the crystal's structure and ground state.", "The crystal's relaxation began in space group P3m1 with 6 atoms in the primitive cell, and ended within 0.03 Å of the higher symmetry of space group P-6m2.", "At its size, the gap in r²SCAN+rVV10 is typically 20 to 40% too narrow, by our tests, and can be under half the real one."]}, "run_times": {"this_property": ["Our DFT code, r²SCAN DFPT permittivity and Born charges with their ground state (6 atoms, 225 k-points, 4,704-point non-uniform k-mesh for the field's response in a reduced basis): 8.3 min on 16 vCPUs (AMD EPYC).", "Our DFT code, RPA@r²SCAN dielectric matrix at one q-point with its ground state (6 atoms, 9 k-points, 974 empty bands, 150 eV screening cutoff): 15 s on 16 vCPUs (AMD EPYC).", "Our DFT code, DD-RSH-CAM single point, 2 runs (6 atoms, 225 k-points): 38 s each on 16 vCPUs (AMD EPYC).", "Our DFT code, DD-RSH-CAM's screened stand-in single point with band energies (6 atoms, 225 k-points, bands at 1 k-point): 62 s on 16 vCPUs (AMD EPYC).", "Our DFT code, r²SCAN single point, 2 runs (6 atoms): 5 s (98 k-points) and 8 s (432 k-points) on 4 vCPUs (AMD EPYC).", "Our DFT code, r²SCAN single point with band energies, 3 runs (6 atoms, 225 k-points): from 5 s (bands at 17 k-points) to 13 s (bands at 179 k-points) on 4 vCPUs (AMD EPYC), summing to 24 s.", "Our DFT code, HSE06 single point with band energies (6 atoms, 225 k-points, bands at 1 k-point): 37 s on 16 vCPUs (AMD EPYC).", "Our DFT code, HSE06 single point (6 atoms, 225 k-points): 27 s on 16 vCPUs (AMD EPYC).", "Our DFT code, r²SCAN DFPT Γ-point phonons, permittivity and Born charges with their ground state (6 atoms, 225 k-points, 4,704-point non-uniform k-mesh for the field's response in a reduced basis): 7.6 min on 16 vCPUs (AMD EPYC).", "pydefect, finite-size charge corrections, 14 runs: 2 to 4 s each on 4 vCPUs (AMD EPYC), summing to 36 s.", "Its runs, timed or not, include those on the perfect crystal, and the semilocal search for the defect's structures."]}}